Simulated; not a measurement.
{"formula": "ZrPdAl2", "space_group": "Pnma", "property": "relaxed structure and formation energy", "method": {"name": "r²SCAN", "program": "dft", "known_error": "On alloys and other crystals with few anions or none in our tests, it missed measured formation enthalpies by 0.05 eV per atom and volumes by 1.5% on average. Its competing phases and elements may have used any of our builds. Put on one zero, their energies agreed within 0.13 meV per atom in nine of ten, but about one magnetic run in fifty ended in another state."}, "notes": ["A learned potential took the relaxation's first steps, and DFT finished it. No distortion of lower symmetry was looked for, except any that an order of spins or orbitals brings, so the crystal may be unstable against one.", "The hull is built from a list of measured and predicted phases of these elements, in the same method. Most of those were relaxed by a learned potential and then loosely by DFT, which in a few left the potential's cell as it was.", "In our tests the cohesive energies of 22 transition metals missed by 0.4 eV per atom on average, and a compound carries its elements' errors in proportion.", "The states at the Fermi level are averaged over about 0.1 eV.", "A label such as Al1 counts that element's sites, in the structure's order.", "The formation energy is relative to ω-Zr (lower in r²SCAN than its usual form), fcc Pd (ferromagnetic in r²SCAN, unlike the real metal; the moments lower that metal by about 10 meV per Pd atom) and fcc Al."], "structure": {"cell": {"a": 6.468, "b": 4.204, "c": 9.964}, "sites": [["Zr", "4c", 0.2413, 0.25, 0.1724], ["Pd", "4c", 0.438, 0.25, 0.9031], ["Al", "4c", 0.0639, 0.25, 0.8367], ["Al", "4c", 0.2756, 0.25, 0.4617]], "relaxed_in": "r²SCAN", "before_relaxation": {"source": "a calculated one from the Alexandria database", "space_group": "Pnma", "cell": {"a": 6.517, "b": 4.218, "c": 10.016}, "sites": [["Zr", "4c", 0.2402, 0.25, 0.1737], ["Pd", "4c", 0.4369, 0.25, 0.9036], ["Al", "4c", 0.0629, 0.25, 0.8359], ["Al", "4c", 0.2766, 0.25, 0.4629]]}}, "values": {"formation_energy_eV_per_atom": -0.749, "energy_above_hull_meV_per_atom": 50, "cohesive_energy_eV_per_atom": 4.99, "band_gap_eV": 0.0, "states_at_fermi_level_per_eV_per_atom": 0.16, "unenhanced_sommerfeld_coefficient_mJ_per_K2_per_mol_of_atoms": 0.38, "density_g_per_cm3": 6.17, "volume_Å3_per_atom": 16.93, "magnetic_order": "none", "dimensions_of_bonding": 3, "is_polar": false, "nearest_neighbours_Å": {"Pd–Al": 2.51, "Zr–Al": 2.89}, "neighbours": {"Zr": "9 Al at 2.89 to 3.54 Å, 5 Pd (1 at 2.97, 2 at 3.05 and 2 at 3.32 Å) and 2 Zr at 3.58 Å", "Pd": "5 Al at 2.51 to 2.58 Å, 2 Pd at 2.96 Å and 5 Zr (1 at 2.97, 2 at 3.05 and 2 at 3.32 Å) [distorted cuboctahedron]", "Al1": "2 Pd at 2.51 and 2.53 Å, 3 Al (2 at 2.65 and 1 at 2.74 Å) and 4 Zr (2 at 2.89 and 2 at 2.95 Å)", "Al2": "3 Pd (1 at 2.57 and 2 at 2.58 Å), 3 Al (2 at 2.65 and 1 at 2.74 Å) and 4 Zr (1 at 2.89, 2 at 2.97 and 1 at 3.30 Å)"}, "lowest_mixture_of_other_formulas": [{"formula": "Zr2PdAl3", "space_group": "P6_3/mmc", "share_of_atoms": 0.75, "formation_energy_eV_per_atom": -0.757, "structure_is_by_analogy": true}, {"formula": "PdAl", "space_group": "P2_13", "share_of_atoms": 0.25, "formation_energy_eV_per_atom": -0.926, "structure_is_from": "the Materials Project"}], "energy_above_that_mixture_meV_per_atom": 50}, "notes_on_the_results": {"notes": ["Another structure of this formula, one from Alexandria in space group Cmcm, lies 15 meV per atom below the crystal. That structure has a formation energy of −0.764 eV per atom and 17.1 Å³ per atom, and is listed with 8 atoms in its primitive cell. On its own mesh of k-points, that structure's gap is zero in r²SCAN.", "No lower state came from starting with parallel spins.", "It has no gap, as the valence and conduction bands overlap, by at least 0.39 eV."]}, "run_times": {"relaxation_and_ground_state": ["The learned potential PET-MAD, first guess at the structure, which DFT may not use (16 atoms): 13 s on 4 vCPUs (AMD EPYC).", "r²SCAN single point, 2 runs (16 atoms): 17 s (36 k-points, spin-polarised) and 21 s (126 k-points, light settings) on 4 vCPUs (Intel Xeon).", "r²SCAN single point, 3 runs (16 atoms): from 7 s to 9 s (both of those: 126 k-points, spin-polarised, light settings) on 16 vCPUs (AMD EPYC), summing to 24 s.", "r²SCAN relaxation (16 atoms, 144 k-points, 6 steps): 10 s on 16 vCPUs (AMD EPYC).", "r²SCAN single point with band energies, 4 runs (16 atoms, 168 k-points): from 9 s (bands at 174 k-points) to 14 s (bands at 490 k-points) on 16 vCPUs, summing to 44 s.", "Together these used 24 vCPU-minutes."]}}